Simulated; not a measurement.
{"property": "capture of carriers at a defect's level", "host": "wurtzite ZnO", "formula": "ZnO", "space_group": "P6_3mc", "defect": "Ag on a site of Zn next to Ga on a site of Zn", "symbol": "Ag_Zn–Ga_Zn", "level": "(+1/0)", "series": ["Capture at the levels of Ag_Zn–Ga_Zn in wurtzite ZnO", "Capture at the (+1/0) level of Ag_Zn in wurtzite ZnO, alone and with a neighbouring defect", "Capture at the (+1/0) level of Ga_Zn in wurtzite ZnO, alone and with a neighbouring defect"], "method": "Every value is calculated by DFT, and not measured, in our plane-wave PAW DFT code. Each is under its method's name: the screened hybrid HSE06; DD-r²SCAN, which is r²SCAN with a share of 1/ε∞ = 0.229 of unscreened exact exchange; the middle-range hybrid HISS; or plain r²SCAN, whose gap is too narrow. The cell has 140 sites, on r²SCAN's lattice, with one mean-value k-point and smooth cutoffs centred on 510 eV (HSE06 and HISS) and 540 eV (DD-r²SCAN and r²SCAN). Each charge's start came from a search of many sites, shapes and spins in r²SCAN and HSE06, on an earlier build. HSE06 relaxed those starts. To find two states that a downhill path joins, one charge's structure is then given the other charge and relaxed. Each method relaxed both states at those spins, and followed each along the line through the minima, with closed shells kept unpolarised. Lower electronic states were searched for at both minima's structures, and not at the other points. The points take a looser SCF tolerance than the default, which moved a test's energy by under 0.2 meV. Where the carrier leaves its orbital on the defect, the difference of the two curves is extended as a straight line. Levels have Kumagai and Oba's correction (Phys. Rev. B 89, 195205), and count from that method's own band edges. The ions beyond the cell are added, as a second vibration that a point charge displaces, to the relaxation energies, Huang–Rhys factors, light, barriers and cross-sections. Cross-sections follow Alkauskas, Yan and Van de Walle (Phys. Rev. B 90, 075202), on each method's anharmonic curves. All take HSE06's electron–phonon coupling with the bands within 26 meV of the edge, uncorrected for the cell's charge, and a point charge's Sommerfeld factor at HSE06's harmonic mean mass. That analysis is by our own code. There is no spin–orbit coupling, dispersion term, vibrational entropy or narrowing of the gap by vibrations.", "lab_check": {"result": "This kind missed most of the marks that were set before it was compared with measurements. Only its levels passed. The figures are HSE06's, mostly for Si, Ge and GaN, and no gate oxide or silicon nitride was checked.", "levels": "Passed in HSE06 and DD-r²SCAN, and missed in the other two. 55 of 57 were found, and missed by 0.13 eV on average (10% of the gap), and by up to 0.67. DD-r²SCAN's missed by 0.13, HISS's by 0.18 and r²SCAN's by 0.28. Differences within a host missed by 0.14 eV, which is 90% of their mean size, though those over 0.2 eV had the right sign in 93% of pairs. The only three in oxides (Ga₂O₃ and ZnO) were all about 0.4 eV too shallow (34 to 71% of their depth). HSE06's gaps of GaN and AlN are 8% too narrow, and the other hybrids' 5 to 16% too wide. Oxides' gaps may be further off.", "relaxation_energies": "Missed. 20 were too large by 0.17 eV on average (53% of the measured mean), as an offset and not a factor, and the other hybrids' were larger still. In GaN about 0.07 eV of that comes from how the measured ones are defined. Changes within a host were good to 28%, and those over 0.1 eV had the right sign in 96% of pairs. Ten phonon energies were 37% too low, largely as they leave out the ions beyond the cell.", "light": "Missed. All 16 energies were too low, by 0.45 eV on average (17%; DD-r²SCAN's missed by 12% and HISS's by 11%) and by up to 1.3 in ZnO, though changes over 0.2 eV within a host all had the right sign. Ten widths in GaN were within 11% on average, but their order was unreliable.", "cross_sections": "Missed badly. 30 of 44 got a value. The 16 that release under three times their relaxation energy were off by a median factor of 10, and by up to 10⁵. The other 14 were off by a median factor of about 6,000, and by up to 10¹⁰ or more, nearly all too low, as were all 7 at attractive centres.", "barriers": "Missed. The cross-sections' own had a value for only 11, which missed by 0.02 eV on average, or as much as their size. Of the 16 classical barriers on the curves, 8 were under 0.1 eV, and the rest were 0.12 to 2.3 eV. So a high barrier or a small cross-section here doesn't show that the real capture is slow."}, "known_error": "A random sample, of 69 levels of 25 defects, was repeated in HSE06 in a cell about twice as large, at one k-point. In gaps over 2 eV the levels moved by 0.3% of the gap on average, the relaxation energies by 1.5% of their mean and the barriers by 5% of theirs. In narrower gaps those were 1.3%, 7% and 27%, the last mostly in a few cases. Cross-sections typically moved under twofold, but at worst by over 10⁵ (in Ge). By the later, fuller set of those repeats, about one in nine distances between the minima, and one in seven Huang–Rhys factors, moved by 10% or more. Searching 26 crossings in all coordinates changed their barriers by about 20% of their mean, and lowered 5 by over 0.1 eV. In a small cell, VASP's HSE06 repeated 172 sums of the two relaxation energies to 0.3% of their mean in the wider gaps, and to 0.5% in the narrower. In one more it ended in another electronic state, and was 55% higher. A barrier that rests on an extended curve is rough. Searching 61 defects again, with three times the random moves, found a lower state at 7 of their 183 stable charges (4%).", "definitions": "Q is the mass-weighted distance along the straight line from the higher charge's minimum (x = 0) to the lower's (x = 1). A charge's relaxation energy is its energy at the other's structure above its own minimum. Its phonon energy is from the cell's curvature along Q about that minimum, and its Huang–Rhys factor counts the phonons in its relaxation. A barrier on the curves is the least classical energy at which the two states meet, with the carrier at its band's edge. Tunnelling or a crossing off the line can make a real activation energy far lower, and a repulsive centre's field adds to it. Marcus's is (released − λ)²/4λ, for the mean relaxation energy λ, where the two are within twofold. A capture is inverted if it releases more than the final charge's relaxation energy. Light's energies are vertical ones, between the level and that band's edge. They're given where they lie in the gap and both charges keep the carrier on the defect, and don't show that it glows. A width is at half height, for a Gaussian. It takes one vibration along the line for all those in the cell, and so is narrower than they would give wherever soft and stiff ones both take part. A cross-section is for direct capture by many phonons alone, into one final structure, and is the coefficient over √(3kT/m), with the density-of-states mass. It leaves out capture through excited or hydrogen-like states, other vibrations, Auger capture and light, so a real one can be far larger. The carrier is taken to be in its band, though many oxides trap holes by themselves. A host's atom between the sites, with an empty site beside it, has sometimes just swung aside by about 1 Å, with its bonds whole. A small v is a vacancy.", "notes_with_values_in_HSE06_unless_they_name_another_method": ["Some of these results are doubtful; see the notes after them."], "band_gap_eV": {"HSE06": 2.54, "DD-r²SCAN": 3.35, "HISS": 3.46, "r²SCAN": 1.26}, "level_above_valence_band_eV": {"HSE06": 0.78, "DD-r²SCAN": 1.14, "HISS": 1.11, "r²SCAN": 0.14}, "distance_between_the_minima_u½Å": {"HSE06": 4.29, "DD-r²SCAN": 4.0, "HISS": 3.45, "r²SCAN": 4.53}, "longest_move_of_an_atom_Å": {"HSE06": 0.34, "DD-r²SCAN": 0.33, "HISS": 0.32, "r²SCAN": 0.34}, "part_of_each_relaxation_energy_from_ions_beyond_the_cell_eV": 0.21, "states": [{"charge": 1, "net_spin_μB": 1, "structure_in_HSE06": "One Ag lies 0.33 Å from a 4-fold site of Zn, with 4 O at 2.08 to 2.42 Å. One Ga lies on a 4-fold site of Zn, with 4 O at 1.83 to 1.87 Å. Those two atoms are 3.53 Å apart.", "relaxation_is_a_rough_one_from_an_extended_curve_in": "r²SCAN", "relaxation_energy_eV": {"HSE06": 0.71, "DD-r²SCAN": 0.75, "HISS": 0.9, "r²SCAN": 0.61}, "phonon_energy_meV": {"HSE06": 18, "DD-r²SCAN": 19, "HISS": 24, "r²SCAN": 13}, "Huang_Rhys_factor": {"HSE06": 32.0, "DD-r²SCAN": 31.0, "HISS": 32.0, "r²SCAN": 34.0}}, {"charge": 0, "net_spin_μB": 0, "structure_in_HSE06": "One Ag lies on a 4-fold site of Zn, with 4 O at 2.24 to 2.37 Å. One Ga lies on a 4-fold site of Zn, with 4 O at 1.82 to 1.87 Å. Those two atoms are 3.36 Å apart.", "relaxation_energy_eV": {"HSE06": 0.9, "DD-r²SCAN": 0.94, "HISS": 1.03, "r²SCAN": 0.67}, "phonon_energy_meV": {"HSE06": 18, "DD-r²SCAN": 19, "HISS": 23, "r²SCAN": 14}, "Huang_Rhys_factor": {"HSE06": 42.0, "DD-r²SCAN": 41.0, "HISS": 38.0, "r²SCAN": 35.0}}], "electron_capture": {"reaction": "Ag_Zn–Ga_Zn(+1) + e⁻ → Ag_Zn–Ga_Zn(0)", "centre": "attractive", "energy_released_eV": {"HSE06": 1.76, "DD-r²SCAN": 2.21, "HISS": 2.35, "r²SCAN": 1.12}, "barrier_on_the_curves_eV": {"r²SCAN": 0.09}, "Marcus's_barrier_eV": {"HSE06": 0.28, "DD-r²SCAN": 0.55, "HISS": 0.5, "r²SCAN": 0.09}, "emitted_light_eV": {"HSE06": 0.87, "DD-r²SCAN": 1.27, "HISS": 1.32, "r²SCAN": 0.46}, "its_width_at_0_K_eV": {"HSE06": 0.38, "DD-r²SCAN": 0.4, "HISS": 0.44, "r²SCAN": 0.34}, "absorbed_light_that_frees_the_carrier_eV": {"HSE06": 2.48, "DD-r²SCAN": 2.96, "HISS": 3.25}, "doubts_on_the_cross_section": "An attractive centre often captures much faster through its hydrogen-like states.", "direct_multiphonon_cross_section_at_300_K_cm²": {"HSE06": 7.2e-17, "DD-r²SCAN": 2.4e-19, "HISS": 4e-19, "r²SCAN": 3.3e-15}, "its_range_among_the_hybrids_in_decades": 2.5, "in_HSE06": {"coupling_eV_per_u½Å": 0.053, "coupling_taken_at": "Ag_Zn–Ga_Zn(+1)", "Sommerfeld_factor_at_300_K": 8.9, "coefficient_at_300_K_cm³_per_s": 1.7e-09, "cross_section_cm²": {"150 K": 1.2e-17, "450 K": 2.5e-16}, "its_activation_energy_near_300_K_eV": 0.08}}, "hole_capture": {"reaction": "Ag_Zn–Ga_Zn(0) + h⁺ → Ag_Zn–Ga_Zn(+1)", "centre": "neutral", "energy_released_eV": {"HSE06": 0.78, "DD-r²SCAN": 1.14, "HISS": 1.11, "r²SCAN": 0.14}, "barrier_rests_on_an_extended_curve_in": "HSE06, DD-r²SCAN, HISS and r²SCAN", "barrier_on_the_curves_eV": {"HSE06": 0.0, "DD-r²SCAN": 0.04, "HISS": 0.01}, "Marcus's_barrier_eV": {"HSE06": 0.0, "DD-r²SCAN": 0.03, "HISS": 0.01, "r²SCAN": 0.1}, "emitted_light_eV": {"HSE06": 0.07, "DD-r²SCAN": 0.38, "HISS": 0.21}, "absorbed_light_that_frees_the_carrier_eV": {"HSE06": 1.68, "DD-r²SCAN": 2.07, "HISS": 2.14, "r²SCAN": 0.8}, "direct_multiphonon_cross_section_at_300_K_cm²": {"HSE06": 9.6e-16, "DD-r²SCAN": 3.3e-16, "HISS": 4.2e-16, "r²SCAN": 1.6e-17}, "its_range_among_the_hybrids_in_decades": 0.5, "in_HSE06": {"coupling_eV_per_u½Å": 0.0038, "coupling_taken_at": "Ag_Zn–Ga_Zn(+1)", "Sommerfeld_factor_at_300_K": 1.0, "coefficient_at_300_K_cm³_per_s": 8.6e-09, "cross_section_cm²": {"150 K": 1.6e-15, "450 K": 6.7e-16}, "its_activation_energy_near_300_K_eV": -0.02}}, "agreement_between_methods": {"the_level_lies": {"in the gap's lower half": "HSE06, DD-r²SCAN, HISS and r²SCAN"}, "the_lower_barrier_on_the_curves_is": {"the hole's": "HSE06, DD-r²SCAN and HISS", "neither, within 0.05 eV or both too high": "r²SCAN"}, "the_electron's_capture_is": {"inverted": "HSE06, DD-r²SCAN, HISS and r²SCAN"}, "the_hole's_capture_is": {"inverted": "HSE06, DD-r²SCAN and HISS", "not inverted": "r²SCAN"}, "range_of_λ_among_the_hybrids_as_percent_of_its_mean": 18}, "atoms_in_HSE06": {"orbital_that_takes_the_carrier": "By Löwdin's projections at x = 0.5 and one k-point, which can make like atoms differ, it has 39% on Ag1 (mostly d), 24% on O7 (mostly p), 13% on O6 (mostly p) and 10% on O5 (mostly p), and 2% on the half of the atoms that is furthest from the defect.", "columns": "atom | place at x = 0, in Å from the defect's middle | move to x = 1, in Å | moments at x = 0 and 1, in μB | Bader charges likewise", "nearest_atoms": ["Ag1 | -1.76 0.07 -0.06 | 0.17 -0.15 0.21 | 0.44 0.00 | 0.91 0.56", "Ga1 | 1.76 -0.07 0.06 | 0.01 0.00 0.01 | 0.00 0.00 | 1.94 1.94", "O1 | 0.33 -1.02 -0.58 | 0.08 -0.05 -0.04 | 0.00 0.00 | -1.31 -1.30", "O2 | 3.31 -0.94 -0.52 | 0.02 0.01 0.00 | 0.00 0.00 | -1.32 -1.32", "O3 | 1.77 1.70 -0.52 | -0.02 0.00 0.00 | 0.00 0.00 | -1.32 -1.32", "O4 | 1.74 -0.07 1.93 | 0.01 0.00 0.00 | 0.00 0.00 | -1.32 -1.32", "O5 | -3.32 -1.21 -0.58 | -0.05 0.05 -0.09 | 0.13 0.00 | -1.21 -1.27", "O6 | -1.42 2.06 -0.58 | -0.07 -0.01 -0.07 | 0.13 0.00 | -1.21 -1.28", "O7 | -1.53 -0.04 2.08 | 0.05 -0.02 0.34 | 0.21 0.00 | -1.17 -1.28", "Zn1 | -3.15 -1.05 -2.56 | 0.02 0.04 -0.01 | 0.01 0.00 | 1.31 1.31", "Zn2 | -1.48 1.85 -2.56 | -0.03 -0.04 0.00 | 0.01 0.00 | 1.31 1.31", "Zn3 | 0.10 -1.00 2.64 | 0.04 -0.03 0.07 | 0.01 0.00 | 1.32 1.31", "Zn4 | 0.21 2.82 0.11 | -0.10 -0.06 -0.03 | 0.00 0.00 | 1.32 1.31"]}, "curves_in_HSE06": {"columns": "x | Q in u½Å | the cell's energy in eV above its own minimum, of Ag_Zn–Ga_Zn(+1) | of Ag_Zn–Ga_Zn(0). Brackets mark a point that the curve leaves out, as one charge's electrons are changing their state there or before it, and a dash one that wasn't obtained.", "points": ["-1.82 | -7.81 | 2.606 | (4.777)", "-1.36 | -5.82 | 1.409 | 3.418", "-0.91 | -3.89 | 0.612 | 2.327", "-0.47 | -2.00 | 0.155 | 1.429", "0.00 | 0.00 | 0.000 | 0.687", "0.25 | 1.07 | 0.041 | 0.390", "0.50 | 2.14 | 0.159 | 0.174", "0.75 | 3.22 | 0.336 | 0.043", "1.00 | 4.29 | (0.506) | 0.000", "1.45 | 6.21 | (0.936) | 0.136", "1.95 | 8.34 | (1.515) | 0.588", "2.48 | 10.62 | – | 1.394", "3.03 | 13.00 | – | 2.634"]}, "host_crystal": {"primitive_cell_Å": ["3.2354 0.0000 0.0000", "-1.6177 2.8020 0.0000", "0.0000 0.0000 5.2115"], "supercell_matrix": [[2, 4, -1], [1, -3, -1], [-4, -3, -1]], "nearest_image_Å": 12.4, "means_over_directions_in_r²SCAN": {"optical_permittivity": 4.36, "static_permittivity": 9.08, "mean_longitudinal_optical_phonon_meV": 70}, "masses_of_one_band_and_valley_in_HSE06": {"electron": {"density_of_states": 0.25, "harmonic_mean": 0.25}, "hole": {"density_of_states": 1.7, "harmonic_mean": 0.7}}}, "notes_on_the_results": {"notes_with_values_in_HSE06_unless_they_name_another_method": ["In HSE06, DD-r²SCAN and r²SCAN the carrier changes its orbital on the defect between the minima. The curves keep to one orbital, so barriers beyond that change are less sure."]}, "run_times": ["HSE06 relaxation and search for lower electronic states in our DFT code, 3 runs (140 atoms): 20 to 27 s each on one H100.", "HSE06 in our DFT code: both charges' relaxations, the points of both curves, and the searches for lower electronic states (140 atoms): 169 s on one H100.", "HSE06 relaxation of the perfect supercell, and band edges in the primitive cell, in our DFT code (140 atoms): 13 s on one H200.", "HSE06 electron–phonon couplings with the band edges in our DFT code (140 atoms): 112 s on one H100.", "DD-r²SCAN in our DFT code: both charges' relaxations, the points of both curves, and the searches for lower electronic states (140 atoms): 238 s on one H100.", "DD-r²SCAN relaxation of the perfect supercell, and band edges in the primitive cell, in our DFT code (140 atoms): 17 s on one H200.", "HISS in our DFT code: both charges' relaxations, the points of both curves, and the searches for lower electronic states (140 atoms): 274 s on one H100.", "HISS relaxation of the perfect supercell, and band edges in the primitive cell, in our DFT code (140 atoms): 26 s on one H200.", "r²SCAN in our DFT code: both charges' relaxations, the points of both curves, and the searches for lower electronic states (140 atoms): 628 s on 32 vCPUs (Intel Xeon 6975P-C).", "r²SCAN relaxation of the perfect supercell, and band edges in the primitive cell, in our DFT code (140 atoms): 12 s on 32 vCPUs (AMD EPYC)."]}